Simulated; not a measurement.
{"formula": "CsLi2Ca2Br7", "space_group": "I4/mmm", "property": "relaxed structure and formation energy", "method": {"name": "r²SCAN+rVV10", "program": "dft"}, "notes": ["A learned potential took the relaxation's first steps, and DFT finished it. No distortion of lower symmetry was looked for, except any that an order of spins or orbitals brings, so the crystal may be unstable against one.", "The hull is built from a list of measured and predicted phases of these elements, in the same method. Most of those were relaxed by a learned potential and then loosely by DFT, which in a few left the potential's cell as it was.", "A label such as Br1 counts that element's sites, in the structure's order.", "The formation energy is relative to bcc Cs, bcc Li, fcc Ca and solid Br₂.", "Our list of phases has no other structure of this formula, so none was compared.", "The gap of a halide in r²SCAN+rVV10 is typically 25 to 35% too narrow, by our tests."], "structure": {"cell": {"a": 5.662, "c": 22.386}, "sites": [["Cs", "2a", 0, 0, 0], ["Li", "4d", 0, 0.5, 0.25], ["Ca", "4e", 0, 0, 0.3741], ["Br", "2b", 0, 0, 0.5], ["Br", "4e", 0, 0, 0.2477], ["Br", "8g", 0, 0.5, 0.1259]], "relaxed_in": "r²SCAN+rVV10", "before_relaxation": {"source": "a calculated one from the Alexandria database", "space_group": "I4/mmm", "cell": {"a": 5.747, "c": 23.031}, "sites": [["Cs", "2a", 0, 0, 0], ["Li", "4d", 0, 0.5, 0.25], ["Ca", "4e", 0, 0, 0.375], ["Br", "2b", 0, 0, 0.5], ["Br", "4e", 0, 0, 0.2512], ["Br", "8g", 0, 0.5, 0.1269]]}}, "values": {"formation_energy_eV_per_atom": -2.076, "energy_above_hull_meV_per_atom": 18, "cohesive_energy_eV_per_atom": 3.64, "band_gap_eV": 5.28, "gap_is_direct": false, "least_direct_gap_eV": 5.44, "density_g_per_cm3": 3.64, "volume_Å3_per_atom": 29.9, "magnetic_order": "none", "dimensions_of_bonding": 3, "is_polar": false, "nearest_neighbours_Å": {"Li–Br": 2.78, "Ca–Br": 2.82, "Cs–Br": 3.99}, "neighbours": {"Cs": "12 Br (8 at 3.99 and 4 at 4.00 Å) [CsBr₁₂ cuboctahedron]", "Li": "6 Br (2 at 2.78 and 4 at 2.83 Å) [LiBr₆ octahedron]", "Ca": "6 Br (1 at 2.82 and 5 at 2.83 Å) [CaBr₆ octahedron]", "Br1": "2 Ca at 2.82 Å (180° apart) and 4 Cs at 4.00 Å", "Br2": "1 Ca at 2.83 Å and 4 Li at 2.83 Å", "Br3": "1 Li at 2.78 Å, 2 Ca at 2.83 Å and 2 Cs at 3.99 Å"}, "shortest_distances_of_other_pairs_Å": {"Li–Ca": 3.97}, "lowest_mixture_of_other_formulas": [{"formula": "CsCaBr3", "space_group": "I4/mcm", "share_of_atoms": 0.417, "formation_energy_eV_per_atom": -2.256, "structure_is_by_analogy": true}, {"formula": "LiBr", "space_group": "Fm-3m", "share_of_atoms": 0.333, "formation_energy_eV_per_atom": -1.736, "structure_is_from": "the Materials Project"}, {"formula": "CaBr2", "space_group": "R-3m", "share_of_atoms": 0.25, "formation_energy_eV_per_atom": -2.298, "structure_is_from": "Alexandria"}], "energy_above_that_mixture_meV_per_atom": 18}, "notes_on_the_results": {"notes": ["Through its 6 Br, Li shares edges with 4 Li and 4 Ca, and corners with 4 Li (Li–Br–Li 178°). Through its 6 Br, Ca shares edges with 4 Li, and corners with 5 Ca (Ca–Br–Ca 180°). That count leaves out Cs.", "The CaBr₂ in the mixture lies 7 meV per atom below a measured form, which is in space group Pnnm (COD 4031227).", "No moments survive from a start with parallel spins.", "The band gap is indirect, from the zone-boundary point k = (0.5, 0.5, 0) to Γ. The least direct gap lies at Γ. Here k is in the reciprocal axes of the conventional cell."], "on_the_method": {"known_error": "On compounds with a large volume per atom in our tests, it missed measured formation enthalpies by 0.06 eV per atom and volumes by 1.7% on average. Its competing phases and elements may have used any of our builds. Put on one zero, their energies agreed within 0.13 meV per atom in nine of ten, but about one magnetic run in fifty ended in another state."}}, "run_times": {"relaxation_and_ground_state": ["The learned potential PET-MAD, first guess at the structure, which DFT may not use (12 atoms): 12 s on 4 vCPUs (AMD EPYC).", "r²SCAN+rVV10 single point, 2 runs (12 atoms): 11 s (25 k-points, spin-polarised) and 18 s (100 k-points) on 4 vCPUs (Intel Xeon).", "r²SCAN+rVV10 relaxation (12 atoms, 25 k-points, 5 steps): 26 s on 4 vCPUs (Intel Xeon).", "r²SCAN+rVV10 single point with band energies, 2 runs (12 atoms, 25 k-points): 18 s (bands at 15 k-points) and 22 s (bands at 33 k-points) on 4 vCPUs (Intel Xeon).", "Together these used 7.1 vCPU-minutes."]}}